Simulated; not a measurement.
{"formula": "NbSi2", "space_group": "P6_222", "property": "relaxed structure and ground state", "method": {"name": "r²SCAN", "program": "ABINIT 10.8.3", "in_general": "The crystal is relaxed with density functional theory in ABINIT, a plane-wave PAW code, using r²SCAN, a meta-GGA functional, with spin. DFT starts from a learned potential's guess (PET-MAD or PET-OMat) where that lies near the starting structure, and from the starting structure too where the guess goes far. A few collinear magnetic orders are tried wherever a moment survives, and the relaxation keeps the starting symmetry unless such an order lowers it. All this is at 0 K, for perfectly ordered crystals, without zero-point energy, spin–orbit coupling, a Hubbard U or long-range dispersion forces. ABINIT's PAW files are the JTH set, which was made with PBE."}, "structure": {"cell": {"a": 4.793, "c": 6.577}, "sites": [["Nb", "3c", 0.5, 0, 0], ["Si", "6i", 0.1584, 0.3168, 0]], "relaxed_in": "r²SCAN", "starting_structure": "a measured one from the Crystallography Open Database", "before_relaxation": {"space_group": "P6_222", "cell": {"a": 4.797, "c": 6.592}, "sites": [["Nb", "3c", 0.5, 0, 0], ["Si", "6i", 0.1593, 0.3186, 0]]}}, "values": {"volume_Å3_per_atom": 14.54, "density_g_per_cm3": 5.67, "formation_energy_eV_per_atom": -0.532, "band_gap_eV": 0.0, "magnetic_order": "none"}, "measured": ["Measured at an unlisted temperature: a = 4.797 Å and c = 6.592 Å (Materials Research Society Symposia Proceedings 646 N4.3.1, 2001; COD 1532204). The relaxed volume is 0.4% smaller. In the measured cell, the relaxed fractional coordinates put every atom within 0.01 Å of its measured place."], "notes_on_the_results": {"notes": ["Relaxed NbSi₂: space group P6_222, 9 atoms in the primitive cell, 14.54 Å³ per atom, 5.67 g/cm³", "Neighbours: Nb has 10 Si (4 at 2.61, 4 at 2.73 and 2 at 2.84 Å) and 4 Nb at 3.25 Å. Si has 5 Si (2 at 2.56, 1 at 2.63 and 2 at 2.84 Å) and 5 Nb (2 at 2.61, 2 at 2.73 and 1 at 2.84 Å).", "Formation energy: −0.532 eV per atom, from bcc Nb (space group Im-3m) and Si (space group Fd-3m).", "Magnetism: no moments. No lower state came from starting with parallel spins.", "Band gap (r²SCAN): none, so it is a metal. The density of states at the Fermi level, averaged over about 0.1 eV, is 0.34 per eV per atom."]}, "run_times": {"this_calculation": ["ABINIT, r²SCAN single point, 4 runs (9 atoms): from 43 s (245 k-points, light settings) to 3.0 min (245 k-points, spin-polarised, light settings) on 16 vCPUs (AMD EPYC), summing to 6.6 min.", "The learned potential PET-OMat, finite-difference Hessian to precondition DFT's relaxation, 2 runs (9 atoms): 8 to 9 s each on 4 vCPUs (AMD EPYC).", "ABINIT, r²SCAN relaxation, 2 runs (9 atoms, 2 steps): 2.0 min (245 k-points) and 2.3 min (486 k-points) on 16 vCPUs (AMD EPYC).", "ABINIT, r²SCAN single point with band energies (9 atoms, 384 k-points, bands at 100 k-points): 2.4 min on 16 vCPUs (AMD EPYC).", "Together these used 3.6 vCPU-hours."]}}